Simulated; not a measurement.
{"formula": "FeCH3PO3·H2O", "space_group": "P2_1", "property": "a calculation that gave no result", "of": {"calculation": "the phonons' Boltzmann equation", "settings": {"functional": "r2SCAN", "temperature": 300, "grain": 100}}, "method": {"name": "the phonons' Boltzmann equation, for the crystal as relaxed in r²SCAN+rVV10", "program": "dft"}, "notes": ["The remaining notes are on the crystal's structure and ground state.", "Without a U, the gap in r²SCAN+rVV10 of a compound with moments on an open d shell can be several times too narrow.", "r²SCAN+rVV10 can choose the wrong magnetic order, or give one to a crystal that really has none."], "caution": "Some of these results are doubtful; see the notes after them.", "structure": {"cell": {"a": 5.662, "b": 4.751, "c": 8.596, "beta": 90.47}, "sites": [["Fe", "2a", 0.2458, 0, 0.4737], ["H", "2a", 0.0804, 0.4263, 0.9465], ["H", "2a", 0.0866, 0.3939, 0.2861], ["H", "2a", 0.2536, 0.1203, 0.9115], ["H", "2a", 0.3571, 0.4511, 0.2976], ["H", "2a", 0.3925, 0.444, 0.9623], ["C", "2a", 0.2458, 0.3485, 0.8986], ["P", "2a", 0.2614, 0.4364, 0.697], ["O", "2a", 0.0533, 0.287, 0.6106], ["O", "2a", 0.2401, 0.3025, 0.2835], ["O", "2a", 0.2543, 0.7526, 0.6782], ["O", "2a", 0.4868, 0.2978, 0.6288]], "relaxed_in": "r²SCAN+rVV10", "starting_structure": "a calculated one from the Materials Project"}, "ground_state": {"method": "r²SCAN+rVV10", "program": "dft", "energy_above_hull_meV_per_atom": 44, "magnetic_order": "antiferromagnetic"}, "notes_on_the_results": {"notes": ["The conductivity isn't settled, since the fitted force constants miss the harmonic forces by 15.3%, where the limit is 5%. That is a failure of the fit, which in a magnet or a metal can come of the electrons changing their state as the atoms move.", "The remaining notes are on the crystal's structure and ground state.", "The crystal's relaxation began in space group Pc with 24 atoms in the primitive cell, and didn't keep that symmetry."]}, "run_times": {"this_calculation": ["Drawing of randomly displaced supercells: 7 s on 4 vCPUs (Intel Xeon).", "r²SCAN+rVV10 single point, 74 runs (spin-polarised): from 44 s (192 atoms, 4 k-points) to 4.2 min (240 atoms, 2×2×2 k-mesh) on 16 vCPUs, summing to 2.4 h.", "PBEsol+U single point, 3 runs (spin-polarised): from 17 s (48 atoms, 20 k-points) to 28 s (24 atoms, 150 k-points) on 16 vCPUs (AMD EPYC), summing to 63 s.", "PBEsol+U search for the lowest filling of the orbitals (48 atoms, 6 k-points, spin-polarised, light settings): 83 s on 4 vCPUs (AMD EPYC).", "PBEsol+U relaxation, 3 runs (48 atoms, spin-polarised): from 27 s (20 k-points, 2 steps) to 3.1 min (20 k-points, 21 steps) on 16 vCPUs (AMD EPYC), summing to 5.0 min.", "PBEsol+U single point with band energies, 2 runs (24 atoms, 150 k-points, spin-polarised): 25 s (bands at 7 k-points) and 52 s (bands at 143 k-points) on 16 vCPUs (AMD EPYC).", "PBEsol+U DFPT permittivity and Born charges with their ground state (24 atoms, 40 k-points, spin-polarised): 3.9 min on 16 vCPUs (AMD EPYC).", "phono3py, harmonic phonons, after a fit of force constants to given forces (24 atoms, 245 q-points): 20 min on 16 vCPUs (Intel Xeon).", "Together these used 46 vCPU-hours."]}}